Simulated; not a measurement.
{"material": "amorphous SiO₂/largely crystalline HfO₂ with an oxide layer of 75% Ge and 25% Th", "family": "dipole layers between amorphous silica and largely crystalline hafnia", "design": {"dopant": "Ge", "codopant": "Th", "share": 25}, "added_cations_1e14_per_cm2": {"Ge": 5.44, "Th": 1.81}, "method": "Learned potentials made this structure. NEP89 quenched the two films, and PET-MAD relaxed them, and then, with every mass set to 25 u, melted the middle of the stack at 5000 K, held it at 3200 K for 4.5 ps, cooled it to 1400 K in 9 ps and then to 100 K, and relaxed it. r²SCAN at 500 eV (PAW, Γ point, dipole correction) then relaxed it for up to 12 steps, towards 0.12 eV/Å. Atoms tagged 0 stayed where the potentials put them, and those tagged 2 moved as one body. The undoped stacks' and crystalline oxides' values were calculated beforehand in the DFT code, with the same PAW files. A threshold shift is the vacuum step of a blank, which is the same stack with a layer of HfO₂, less this stack's.", "check_against_measurements": "This method missed its check: for six elements, differences between mean shifts were 0.32 V off, where 0.25 was allowed and predicting no change gives 0.44. That supports a large change's direction, and not its size. The other quantities are unchecked. No measured shift was compared for Ge. No measured shift was compared for Th.", "limits": "There is no silicon channel, gate metal or fixed charge, and the layer was put at the interface by hand. The potentials have no explicit long-range electrostatics. PET-MAD's energies favour large dipoles more than r²SCAN's do, so it probably exaggerates differences between layers. The slab's free faces can set its gap. The melt's height is fixed by an assumed volume for each oxide, which the added thickness mostly repeats.", "note": "This is one small glass. Its step scatters from glass to glass by 0.6 to 1.2 V, depending on the layer, so only the mean of many is a prediction. A state's shares are as the DFT code divides it among the atoms, and another division would give other shares.", "zero_of_the_shifts": "The blank only adds HfO₂ to HfO₂, which should shift nothing, yet its vacuum step lies 0.26 ± 0.05 V from that of the stack with no layer, for an unknown cause. So the zero of these shifts is unsure by about that much, and those from the blank were mostly more negative than the measured ones. This layer's mean shift is negative from the blank and positive from the stack with no layer, so the calculation doesn't show which way it moves a threshold.", "threshold_shift_of_all_cells_V": {"mean": -0.106, "standard_error": 0.07, "cells": 124, "mean_from_the_stack_with_no_layer": 0.166}, "r2SCAN": {"vacuum_step_hafnia_less_silica_eV": -1.63, "slab_gap_eV": 4.3, "highest_filled_state_shares": {"O": 0.92, "Si": 0.01, "Hf": 0.01, "Ge": 0.01, "Th": 0.04}, "lowest_empty_state_shares": {"O": 0.54, "Si": 0.02, "Hf": 0.22, "Ge": 0.21, "Th": 0.02}, "threshold_shift_V": 0.013, "largest_force_left_eV_per_angstrom": 0.795, "dopants": {"Ge": {"effective_coordination_number": 3.87, "oxygen_bond_angstrom": 1.761, "share_of_its_oxygens_on_Si": 0.29, "share_of_its_oxygens_on_Hf": 0.43}, "Th": {"effective_coordination_number": 4.87, "oxygen_bond_angstrom": 2.283, "share_of_its_oxygens_on_Si": 0.44, "share_of_its_oxygens_on_Hf": 0.11}}, "Si_O_Si_bridges": 43, "oxygens_on_one_Si": 10, "O_O_bonds": 0}, "structure_from_the_learned_potentials": {"cell_angstrom": [10.5, 10.5, 29.0], "elements": "O O O O Si O Si O O O O O Si O O Si Si Si O Si Si O O O Si O Si O O Si O O O Si O O O O O Si Si O O Si O O O O O Si Si O O O O O O Si Si O Si O O O Si Si O O Si O O Si O O Hf Hf O O O O O O O O O Hf Hf O Hf O Hf Hf Hf Hf O O Hf O Hf O O O O O O O O Hf Hf O Hf Hf Hf O O O Hf O O O O O O Hf O Hf O O O O O O Hf Hf O O O Hf O O O O Hf Hf Ge O O O Ge Th Ge O O Ge O O O O O O Ge O O O Ge O O Th", "tags": "101100001101111010111001000011101101111100010001011101000000111001010010112112121122211212111222212212111212222211222221211211111212212111122212111111111111111111111111", "positions_angstrom": [[4.412, 8.677, 9.812], [8.443, 6.073, 7.682], [6.721, 6.025, 12.321], [5.442, 10.422, 11.828], [9.724, 2.888, 8.164], [2.887, 0.908, 7.868], [4.263, 3.494, 6.836], [10.034, 6.24, 5.672], [0.669, 9.031, 10.064], [0.132, 2.813, 11.682], [4.219, 4.968, 6.169], [10.305, 6.363, 10.089], [3.465, 1.806, 9.114], [5.195, 6.163, 10.151], [1.306, 6.479, 12.323], [7.697, 0.242, 5.693], [1.74, 3.076, 11.448], [8.454, 5.959, 6.049], [8.177, 1.994, 12.004], [1.298, 6.064, 10.749], [6.38, 5.302, 10.896], [3.634, 6.554, 8.031], [2.22, 6.694, 5.866], [10.107, 0.386, 11.421], [1.938, 1.7, 6.782], [7.77, 4.581, 5.459], [6.352, 8.117, 5.953], [4.83, 7.526, 5.809], [7.79, 5.379, 10.049], [5.26, 10.008, 10.287], [7.981, 4.182, 13.831], [3.028, 2.708, 6.08], [8.907, 8.774, 8.814], [9.11, 5.644, 9.151], [8.655, 2.882, 6.976], [9.273, 1.981, 9.458], [3.404, 8.099, 13.468], [5.921, 3.779, 11.198], [2.433, 2.073, 10.353], [9.472, 1.817, 11.064], [7.491, 9.409, 8.336], [9.236, 10.458, 5.25], [0.541, 7.594, 7.767], [0.047, 9.368, 11.537], [6.641, 9.567, 5.221], [3.904, 3.24, 8.428], [10.012, 4.357, 8.798], [6.748, 9.851, 9.673], [6.643, 8.289, 7.536], [4.005, 7.098, 9.541], [7.478, 5.701, 13.72], [1.262, 9.102, 12.575], [7.672, 0.173, 7.327], [8.675, 6.772, 13.969], [0.144, 10.117, 7.535], [0.609, 8.67, 5.366], [5.844, 3.1, 6.665], [0.024, 8.908, 8.615], [0.727, 7.261, 6.167], [7.322, 1.73, 5.141], [8.768, 8.36, 13.629], [1.78, 4.525, 10.745], [2.539, 6.931, 10.199], [1.306, 0.767, 5.61], [0.179, 10.134, 5.904], [1.82, 7.701, 13.22], [0.671, 2.4, 7.582], [0.048, 8.582, 17.13], [3.73, 6.478, 6.433], [7.495, 7.1, 5.407], [4.688, 0.92, 9.658], [7.357, 3.101, 6.048], [4.921, 5.385, 20.098], [2.183, 8.883, 20.044], [7.338, 7.168, 23.431], [1.142, 3.678, 19.809], [7.992, 7.109, 18.234], [8.486, 1.918, 23.859], [4.692, 3.545, 18.232], [8.812, 3.669, 22.046], [4.937, 1.95, 20.266], [7.589, 9.723, 16.678], [3.236, 5.414, 23.856], [0.838, 3.665, 21.853], [0.799, 8.917, 23.811], [0.935, 0.119, 19.663], [8.925, 2.087, 18.338], [8.488, 8.916, 23.859], [6.14, 3.641, 19.692], [6.087, 3.67, 21.846], [3.571, 8.927, 18.584], [3.463, 1.832, 17.902], [1.078, 7.134, 19.639], [7.339, 3.668, 23.432], [3.242, 8.921, 23.855], [6.046, 8.919, 23.8], [4.678, 8.92, 22.325], [7.381, 5.469, 20.122], [9.93, 8.918, 22.337], [3.241, 1.918, 23.855], [2.205, 2.023, 19.525], [3.558, 3.668, 22.038], [7.348, 1.716, 19.512], [2.252, 5.418, 19.941], [10.165, 8.736, 19.954], [3.562, 7.168, 22.046], [8.805, 1.965, 16.412], [4.678, 1.92, 22.325], [7.341, 0.167, 23.432], [0.797, 1.919, 23.813], [9.929, 1.919, 22.338], [2.091, 3.666, 23.436], [6.036, 0.238, 19.771], [5.011, 7.253, 18.278], [8.811, 7.171, 22.04], [6.041, 5.419, 23.803], [2.091, 7.168, 23.436], [6.088, 7.166, 21.844], [0.84, 7.171, 21.852], [2.161, 4.1, 17.788], [3.561, 0.171, 22.039], [10.177, 5.455, 20.228], [4.794, 0.244, 18.158], [2.096, 0.168, 23.437], [3.006, 2.108, 15.985], [6.394, 7.259, 19.709], [9.827, 0.28, 18.408], [10.227, 2.008, 20.204], [0.762, 1.431, 14.354], [0.794, 5.422, 23.804], [3.945, 5.454, 16.287], [8.484, 5.421, 23.855], [4.675, 5.418, 22.328], [3.734, 5.531, 18.379], [6.045, 1.921, 23.799], [4.872, 8.946, 20.202], [2.29, 0.009, 18.131], [8.805, 5.364, 18.723], [7.345, 9.164, 19.566], [8.814, 0.168, 22.046], [0.84, 0.167, 21.856], [6.089, 0.167, 21.846], [8.814, 9.014, 18.074], [9.925, 5.421, 22.331], [0.713, 4.638, 16.936], [2.528, 2.965, 12.885], [1.174, 7.334, 14.671], [10.232, 3.667, 18.233], [2.426, 1.858, 14.33], [5.892, 2.012, 12.576], [3.623, 9.564, 14.444], [7.628, 3.826, 18.223], [6.937, 1.114, 14.451], [6.751, 10.015, 15.17], [9.764, 9.25, 14.591], [9.277, 8.515, 12.083], [0.114, 6.086, 17.761], [5.057, 9.519, 15.432], [3.602, 0.665, 13.677], [6.358, 5.948, 14.925], [0.678, 8.763, 15.557], [2.22, 9.654, 15.542], [7.292, 8.96, 13.874], [5.016, 3.47, 14.238], [5.047, 4.861, 15.179], [0.205, 4.153, 15.408], [2.502, 7.236, 18.136], [9.323, 2.48, 14.418]]}, "structure_after_r2SCAN": {"cell_angstrom": [10.5, 10.5, 29.0], "elements": "O O O O Si O Si O O O O O Si O O Si Si Si O Si Si O O O Si O Si O O Si O O O Si O O O O O Si Si O O Si O O O O O Si Si O O O O O O Si Si O Si O O O Si Si O O Si O O Si O O Hf Hf O O O O O O O O O Hf Hf O Hf O Hf Hf Hf Hf O O Hf O Hf O O O O O O O O Hf Hf O Hf Hf Hf O O O Hf O O O O O O Hf O Hf O O O O O O Hf Hf O O O Hf O O O O Hf Hf Ge O O O Ge Th Ge O O Ge O O O O O O Ge O O O Ge O O Th", "tags": "101100001101111010111001000011101101111100010001011101000000111001010010112112121122211212111222212212111212222211222221211211111212212111122212111111111111111111111111", "positions_angstrom": [[4.336, 8.772, 9.722], [8.443, 6.073, 7.682], [6.57, 6.177, 12.26], [5.333, 10.369, 11.84], [9.724, 2.888, 8.164], [2.887, 0.908, 7.868], [4.263, 3.494, 6.836], [10.034, 6.24, 5.672], [0.606, 9.066, 10.098], [0.001, 2.832, 11.481], [4.219, 4.968, 6.169], [10.281, 6.416, 10.042], [3.448, 1.82, 9.098], [5.216, 6.338, 10.066], [1.266, 6.495, 12.264], [7.697, 0.242, 5.693], [1.61, 3.128, 11.278], [8.454, 5.959, 6.049], [8.016, 2.028, 11.715], [1.273, 6.119, 10.686], [6.333, 5.44, 10.827], [3.634, 6.554, 8.031], [2.22, 6.694, 5.866], [9.987, 0.387, 11.468], [1.938, 1.7, 6.782], [7.77, 4.581, 5.459], [6.352, 8.117, 5.953], [4.83, 7.526, 5.809], [7.787, 5.453, 10.058], [5.222, 10.029, 10.287], [7.807, 4.198, 13.459], [3.028, 2.708, 6.08], [8.902, 8.777, 8.815], [9.1, 5.655, 9.144], [8.655, 2.882, 6.976], [9.251, 1.856, 9.32], [3.347, 8.172, 13.355], [5.824, 3.933, 11.025], [2.335, 2.084, 10.256], [9.368, 1.764, 10.915], [7.491, 9.409, 8.336], [9.236, 10.458, 5.25], [0.541, 7.594, 7.767], [-0.027, 9.373, 11.581], [6.641, 9.567, 5.221], [3.904, 3.24, 8.428], [10.012, 4.357, 8.798], [6.711, 9.869, 9.654], [6.643, 8.289, 7.536], [3.97, 7.187, 9.496], [7.345, 5.708, 13.604], [1.174, 9.113, 12.635], [7.672, 0.173, 7.327], [8.586, 6.699, 13.925], [0.144, 10.117, 7.535], [0.609, 8.67, 5.366], [5.844, 3.1, 6.665], [0.024, 8.908, 8.615], [0.727, 7.261, 6.167], [7.322, 1.73, 5.141], [8.765, 8.302, 13.74], [1.71, 4.573, 10.592], [2.516, 7.004, 10.175], [1.306, 0.767, 5.61], [0.179, 10.134, 5.904], [1.784, 7.693, 13.191], [0.671, 2.4, 7.582], [-0.121, 8.9, 17.358], [3.73, 6.478, 6.433], [7.495, 7.1, 5.407], [4.684, 1.008, 9.725], [7.357, 3.101, 6.048], [4.516, 6.072, 19.478], [1.859, 9.571, 19.361], [6.902, 7.893, 22.793], [0.726, 4.442, 19.155], [7.612, 7.831, 17.615], [8.05, 2.643, 23.221], [4.443, 4.271, 17.554], [8.376, 4.395, 21.408], [4.479, 2.608, 19.548], [7.261, 10.458, 16.476], [2.799, 6.14, 23.219], [0.402, 4.39, 21.216], [0.363, 9.643, 23.174], [0.596, 0.885, 19.091], [8.548, 2.74, 17.8], [8.051, 9.641, 23.222], [5.82, 4.348, 19.058], [5.65, 4.395, 21.209], [3.183, 9.626, 17.796], [3.188, 2.502, 17.552], [0.721, 7.927, 19.1], [6.902, 4.393, 22.795], [2.805, 9.647, 23.218], [5.609, 9.645, 23.163], [4.241, 9.645, 21.688], [6.99, 6.136, 19.39], [9.493, 9.644, 21.699], [2.804, 2.644, 23.217], [1.792, 2.771, 19.043], [3.121, 4.393, 21.4], [6.947, 2.405, 18.972], [1.85, 6.157, 19.317], [9.759, 9.57, 19.606], [3.126, 7.894, 21.408], [8.389, 2.532, 15.923], [4.241, 2.645, 21.688], [6.905, 0.892, 22.795], [0.36, 2.645, 23.176], [9.493, 2.644, 21.7], [1.655, 4.392, 22.798], [5.676, 0.863, 19.137], [4.578, 7.917, 17.656], [8.374, 7.896, 21.403], [5.604, 6.144, 23.165], [1.655, 7.893, 22.799], [5.652, 7.892, 21.207], [0.404, 7.896, 21.214], [1.777, 4.771, 17.193], [3.124, 0.896, 21.401], [9.757, 6.224, 19.461], [4.46, 0.87, 17.525], [1.659, 0.893, 22.8], [2.783, 2.657, 15.626], [5.976, 7.903, 19.082], [9.553, 0.95, 17.806], [9.807, 2.737, 19.593], [0.589, 1.357, 14.206], [0.357, 6.148, 23.167], [3.663, 5.965, 15.679], [8.047, 6.146, 23.218], [4.238, 6.143, 21.69], [3.348, 6.186, 17.731], [5.609, 2.646, 23.162], [4.453, 9.647, 19.535], [1.958, 0.79, 17.61], [8.444, 6.06, 17.903], [6.994, 9.782, 19.171], [8.377, 0.893, 21.409], [0.403, 0.892, 21.219], [5.652, 0.893, 21.208], [8.501, 9.68, 17.782], [9.489, 6.147, 21.694], [0.382, 5.05, 16.114], [2.356, 3.061, 12.708], [1.262, 7.189, 14.658], [9.875, 4.302, 17.551], [2.178, 2.01, 14.143], [5.695, 2.142, 12.33], [3.462, 9.65, 14.313], [7.291, 4.466, 17.603], [6.801, 1.241, 14.035], [6.562, 10.25, 14.9], [9.781, 8.956, 14.839], [9.241, 8.514, 12.179], [-0.417, 6.564, 16.529], [4.94, 9.653, 15.223], [3.353, 0.754, 13.606], [6.327, 5.87, 14.892], [0.688, 8.379, 15.837], [2.23, 9.499, 15.656], [7.336, 8.997, 13.957], [4.852, 3.651, 13.962], [4.822, 5.006, 14.954], [0.154, 4.168, 14.698], [2.039, 7.814, 17.396], [9.18, 2.504, 13.969]]}, "run_times": ["melt and quench of 2 cells with the learned potential PET-MAD, 64 runs (168 atoms): 2,076 to 5,942 s each on 4 vCPUs (AMD EPYC, Intel Xeon).", "r²SCAN relaxation, 127 runs (168 atoms): 163 to 1,431 s each on 16 vCPUs (AMD EPYC, Intel Xeon).", "HSE06 single point, 4 runs (168 atoms): 518 to 877 s each on 16 vCPUs (AMD EPYC, Intel Xeon)."]}